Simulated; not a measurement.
{"formula": "Al2SiTe", "space_group": "I-42d", "property": "point defect", "of": {"defect": "interstitial H"}, "method": {"name": "HSE06 supercell at one k-point, with the atoms held where r²SCAN+rVV10 left them after a search in PBEsol, and corrected for its size", "program": "VASP 6.6.1, with our DFT code for the band gap and the permittivities, and pydefect 0.10.1 for the correction", "known_error": "Hydrogen's levels were 0.09 eV from measured ones on average in eight semiconductors."}, "notes": ["Charges from +1 to −1 were calculated, in a supercell of 48 atoms whose images lie 11.1 Å apart. There, at one mean-value k-point, away from Γ, VASP relaxed eleven defect structures with PBEsol, and then, with r²SCAN+rVV10, the best at each charge that the defect held. A relaxation stops, often at its first step in the second functional, once it is predicted to gain under 4 meV more in the first or 8 meV in the second, and that gain is counted. One that runs out of steps may have up to 50 meV left. The size correction (after Kumagai and Oba) uses a static permittivity of 11.5 to 12.1 by axis.", "Only its likeliest places were calculated, so a lower one may have been missed. Only the nearest neighbours are listed, so longer bonds may be left out.", "The remaining notes are on the crystal's structure and ground state.", "The gap in r²SCAN+rVV10 is typically 20 to 30% too narrow, by our tests.", "With spin–orbit coupling a gap in r²SCAN+rVV10 is usually too narrow, so it needn't be nearer the real one than the gap without."], "values": {"host_band_gap_eV": 1.58, "stable_charges": [1, -1], "transition_levels": [{"charges": "+1/-1", "above_valence_band_eV": 0.82, "below_conduction_band_eV": 0.76}]}, "structure": {"cell": {"a": 5.941, "c": 11.883}, "sites": [["Al", "8d", 0.2047, 0.25, 0.125], ["Si", "4a", 0, 0, 0], ["Te", "4b", 0, 0, 0.5]], "relaxed_in": "r²SCAN+rVV10", "starting_structure": "a calculated one from the Alexandria database"}, "ground_state": {"method": "r²SCAN+rVV10", "program": "our DFT code", "energy_above_hull_meV_per_atom": 41, "magnetic_order": "none"}, "notes_on_the_results": {"notes": ["VASP then ran HSE06 on two of the defect's structures and on the perfect cell, with the atoms held. Those are the states that were stable in r²SCAN or might become so, and the hybrid hasn't tested any other charge. The valence-band top is the perfect cell's highest level, moved by r²SCAN's step from its k-point to the true top, and the gap of 1.6 eV is HSE06's by our DFT code. These values leave out spin–orbit coupling, which narrows the ground state's gap by 0.12 eV.", "As the Fermi level rises through the gap, the defect's charge goes from +1 to −1. (+1/−1) lies 0.82 eV above the valence-band top and 0.76 eV below the conduction-band bottom. It takes more than one electron at once (negative U), and there the charge 0 lies 0.73 eV higher by a hydrogen-like estimate.", "Counting from the valence-band top, the study from r²SCAN+rVV10's energies, in the same gap, has (+1/−1) at 0.77 eV.", "At a charge of +1, it has 1 Si at 1.54 Å and 1 Al at 1.76 Å. At a charge of −1, it has 2 Al at 1.76 Å."]}, "run_times": {"this_property": ["Our DFT code, r²SCAN single point, 2 runs (8 atoms): 4 s (75 k-points) and 9 s (200 k-points) on 4 vCPUs.", "Our DFT code, r²SCAN single point with band energies, 3 runs (8 atoms, 75 k-points): from 5 s (bands at 6 k-points) to 8 s (bands at 22 k-points) on 4 vCPUs, summing to 20 s.", "Our DFT code, HSE06 single point with band energies (8 atoms, 75 k-points, bands at 3 k-points): 58 s on 16 vCPUs (AMD EPYC).", "Our DFT code, r²SCAN single point with band energies (8 atoms, 5×5×5 k-mesh, bands at 4 k-points): 7 s on 4 vCPUs (AMD EPYC).", "Our DFT code, r²SCAN DFPT Γ-point phonons, permittivity and Born charges with their ground state (8 atoms, 147 k-points, 8×8×8 k-mesh for the density and further k-points of its own for the field's response): 28 s on 16 vCPUs (AMD EPYC).", "pydefect, finite-size charge corrections, 13 runs: 2 to 3 s each on 4 vCPUs, summing to 29 s.", "Its runs, timed or not, include those on the perfect crystal, and the semilocal search for the defect's structures."]}}